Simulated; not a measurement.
{"material": "amorphous As₃₀Sb₁₅Ga₅Se₅₀", "nominal_atomic_percent": {"As": 30.0, "Ga": 5.0, "Sb": 15.0, "Se": 50.0}, "how_its_cells_were_made": "A learned potential (a NEP) cooled 6 melts of about 100 atoms (starting temperature 1200 K) at 0.7 K/ps, under 0.3 GPa, and another, PET-MAD, annealed them. VASP, in r²SCAN+rVV10 without spin, then relaxed each glass's atoms and volume at 0 K. The melts were cooled under a load, which was chosen to bring six trial glasses near their measured densities. So fast a quench leaves more disorder than a real glass has, and the composition may really crystallise or unmix.", "cell": "Number 4 of 6. One cell's values scatter about the glass's.", "atoms_in_the_cell": {"As": 30, "Ga": 5, "Sb": 15, "Se": 50}, "structure": {"method": "A learned potential's quench, last relaxed in r²SCAN+rVV10 by our DFT code.", "cubic_cell_side_angstrom": 14.232, "positions_angstrom": {"As": [[4.24, 7.25, 6.76], [1.41, 4.27, 2.34], [11.74, 3.39, 1.06], [0.01, 4.05, 13.64], [13.34, 4.79, 3.21], [0.21, 6.05, 5.02], [10.79, 6.52, 10.99], [12.15, 13.79, 1.04], [13.31, 2.68, 11.82], [2.15, 4.97, 12.7], [0.43, 8.07, 3.54], [7.72, 10.84, 4.71], [4.62, 0.7, 4.55], [10.76, 0.22, 13.27], [11.34, 9.98, 3.34], [7.61, 8.56, 0.43], [0.1, 10.99, 5.86], [7.89, 10.89, 1.21], [10.6, 2.27, 8.84], [13.82, 12.37, 3.9], [11.41, 12.25, 4.4], [12.6, 5.89, 6.7], [11.1, 2.65, 13.0], [8.67, 1.57, 7.35], [0.93, 2.31, 0.88], [6.15, 11.91, 9.49], [5.8, 2.29, 1.59], [12.95, 9.04, 5.03], [14.18, 0.34, 5.04], [13.09, 1.58, 2.07]], "Ga": [[13.74, 8.04, 12.42], [10.97, 12.89, 7.88], [9.31, 4.51, 5.99], [10.75, 9.43, 13.55], [5.71, 4.33, 5.0]], "Sb": [[7.73, 4.3, 10.15], [13.96, 0.19, 9.15], [6.54, 7.49, 2.65], [2.77, 0.53, 12.28], [8.81, 9.23, 8.17], [1.88, 4.33, 6.2], [6.82, 8.6, 11.3], [3.21, 12.24, 7.03], [2.9, 7.1, 9.84], [12.82, 10.79, 10.18], [5.74, 1.26, 9.9], [1.24, 12.36, 0.46], [3.91, 8.54, 13.63], [8.01, 2.82, 0.07], [4.41, 12.02, 2.21]], "Se": [[0.06, 0.49, 12.27], [4.21, 7.18, 1.6], [2.08, 2.79, 4.09], [12.23, 6.19, 12.88], [5.06, 6.7, 12.09], [10.06, 4.61, 8.36], [7.29, 5.75, 6.07], [8.76, 13.41, 7.22], [9.39, 9.07, 4.56], [11.55, 13.78, 10.05], [6.59, 4.22, 2.79], [0.71, 12.05, 9.27], [9.44, 11.44, 13.7], [7.2, 7.37, 9.07], [5.27, 2.34, 6.2], [1.92, 0.25, 6.46], [10.35, 8.87, 11.19], [6.78, 9.99, 6.75], [9.53, 2.26, 5.25], [10.44, 13.68, 2.72], [1.95, 7.74, 7.4], [6.27, 13.45, 11.38], [9.81, 7.71, 0.72], [14.07, 8.48, 10.1], [1.31, 5.09, 10.5], [12.51, 0.3, 6.82], [10.92, 5.96, 4.95], [2.59, 12.2, 12.46], [2.44, 10.32, 1.55], [3.79, 5.88, 4.8], [13.39, 3.65, 6.76], [5.86, 11.57, 0.05], [5.42, 13.07, 5.86], [4.82, 10.08, 10.34], [3.12, 0.82, 9.73], [1.55, 7.18, 13.68], [13.14, 6.91, 2.05], [8.54, 0.32, 14.16], [8.99, 2.02, 10.63], [9.67, 3.32, 2.16], [2.88, 14.1, 1.51], [6.54, 0.46, 3.0], [8.82, 5.65, 12.13], [13.09, 9.88, 13.79], [11.7, 10.62, 7.77], [4.43, 5.51, 8.45], [5.76, 9.77, 3.66], [5.83, 3.01, 11.8], [2.41, 10.79, 5.04], [8.31, 11.0, 10.08]]}}, "density": {"method": "The volume that VASP's r²SCAN+rVV10 gave after the learned potential's quench.", "known_error": "It was about 4% under the measured density in 32 chalcogenide glasses and films.", "g_per_cm3": 4.82}, "thermal_conductivity": {"method": "Calculated by the harmonic theory of Allen and Feldman, in r²SCAN+rVV10 without spin, by our plane-wave PAW DFT code. That relaxed the cell's atoms again at its volume, to 0.003 eV/Å, and found its force constants by perturbation theory, at 420 eV and Γ. They were interpolated to 4×4×4 wavevectors. The long-ranged forces of the Born charges are left out in this cell, where the filled and empty levels at that k-point, which may be a defect's, lie within 0.5 eV, and the levels there are smeared by 0.05 eV. A mode's diffusivity sums its couplings to the others by the heat flux, and we gave that sum's delta function a Gaussian's standard deviation of 0.38 meV, which is four spacings of the lower half of the modes. The modes have Bose–Einstein statistics, and the structure is frozen at every temperature. Anharmonicity, the long free paths of sound waves, any electrons' heat and a film's interfaces are left out.", "known_error": "It usually reads low, and it failed its check on changes. For about 35 chalcogenide glasses and films at room temperature, it gave a median of about 0.75 of the measured value, and 0.6 to 1.15 for eight in ten. Most bulk selenides read about 0.7, as did Ge₂Sb₂Te₅, the best-measured film, while one laboratory's films and two Te-rich glasses mostly read high. It followed the changes among bulk Ge–Ga–Se glasses, but among like tellurides it did worse than assuming none. Other temperatures are unchecked, and many such glasses soften or crystallise below 600 K.", "at_300_k_w_per_m_k": 0.156, "along_x_y_and_z_at_300_k_w_per_m_k": [0.166, 0.154, 0.148], "by_temperature_w_per_m_k": {"100 K": 0.141, "150 K": 0.15, "200 K": 0.153, "250 K": 0.155, "300 K": 0.156, "400 K": 0.157, "500 K": 0.157, "600 K": 0.158}}, "run_times": ["r²SCAN+rVV10 relaxation, perturbation theory and Allen–Feldman sums in our DFT code (100 atoms): 3,364 s on 16 vCPUs (AMD EPYC)."]}